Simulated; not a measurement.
{"formula": "Li2ZnGeO4", "space_group": "Pmn2_1", "property": "large polarons", "method": {"name": "r²SCAN, by Fröhlich's model and Feynman's solution of it, from the band masses, the Born charges and the vibrations at Γ", "program": "dft", "known_error": "In our tests on six simple semiconductors and halides, the electrons' coupling lay within 20% of the value that follows from measurements in five (listed by Devreese, arXiv:cond-mat/0004497) and was half of it in CuCl (whose measured phonon we took from memory), and holes, edges of d or f bands and compounds of Pb, Bi or Po weren't tested."}, "notes": ["Masses are in electron masses, at the polar phonons' energy from each band edge, and α is the Fröhlich coupling. The model leaves out short-range forces, which can trap a carrier whatever its α.", "The remaining notes are on the crystal's structure and ground state.", "The gap in r²SCAN is typically 20 to 30% too narrow, by our tests."], "caution": "Some of these results are doubtful; see the notes after them.", "values": {"electron_frohlich_coupling": 1.44, "electron_polaron_binding_meV": 114, "electron_polaron_mass_m_e": 0.52, "hole_frohlich_coupling": 4.8, "hole_polaron_binding_meV": 401, "hole_polaron_mass_m_e": 18, "mean_longitudinal_polar_phonon_meV": 78}, "structure": {"cell": {"a": 6.229, "b": 5.466, "c": 5.024}, "sites": [["Li", "4b", 0.2491, 0.1663, 0], ["Zn", "2a", 0, 0.3329, 0.4984], ["Ge", "2a", 0, 0.6701, 0.9941], ["O", "2a", 0, 0.3643, 0.1062], ["O", "2a", 0, 0.6699, 0.6437], ["O", "4b", 0.2307, 0.8248, 0.1091]], "relaxed_in": "r²SCAN", "starting_structure": "a calculated one from the Materials Cloud three-dimensional crystals database, as copied in the data set Massive Atomic Diversity"}, "ground_state": {"method": "r²SCAN", "program": "dft", "energy_above_hull_meV_per_atom": 0, "magnetic_order": "none"}, "notes_on_the_results": {"notes": ["ε∞ is 3.10 and ε₀ is 6.56, and 1/ε∞ − 1/ε₀, as a mean over directions, is 0.170. The longitudinal polar modes that screen most lie between 64 and 99 meV.", "Electrons, at Γ: the conductivity mass is 0.40, and α uses ⟨√m⟩² = 0.40. Summed over the polar modes, α is 1.44, and with a mean phonon of 78 meV the length √(ħ/2mω) is 11.1 Å. The polaron is bound by 114 meV, and its mass is 0.52.", "Holes, at Γ: the conductivity mass is 4.6, and α uses ⟨√m⟩² = 4.4, over 2 bands. Summed over the polar modes, α is 4.80, and with a mean phonon of 78 meV the length √(ħ/2mω) is 3.3 Å. The polaron is bound by 401 meV, and its mass is 18. The bands' mixing, which is left out, would make the polaron heavier. By direction and band, the masses run from about 2.1 to 9.2 or more, so one mass stands for them only roughly. So heavy a carrier, with so short a length, may really be a small polaron, which this model doesn't describe."]}, "run_times": {"this_property": ["r²SCAN DFPT Γ-point phonons, permittivity and Born charges with their ground state (16 atoms, 54 k-points, further k-points of its own for the field's response): 29 s on 16 vCPUs (AMD EPYC).", "r²SCAN single point with band energies, 2 runs (16 atoms, 54 k-points): 12 s (bands at 11 k-points) and 22 s (bands at 56 k-points) on 4 vCPUs (AMD EPYC).", "Together these used 10 vCPU-minutes."]}}